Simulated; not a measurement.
{"formula": "CsCa(CO3)F", "space_group": "P-62m", "property": "second-order optical susceptibility", "method": {"name": "r²SCAN perturbation theory to third order, for the electrons at low frequency with the ions held", "program": "The DFT code, with our own scripts for the figures over directions", "known_error": "In our tests on 17 crystals with gaps over 1.5 eV in r²SCAN, a main entry was typically 15% from the one measured with infrared light and at worst 3 times it, in NaNO₂, and small entries were far rougher."}, "notes": ["The response has local fields but no excitons, and keeps r²SCAN's own gap, which is about 5.2 eV on its k-mesh, though a mesh can miss the band edges.", "d is half of χ⁽²⁾, in Voigt's notation with x along a and z along c. Symmetry, and Kleinman's at low frequency, gives the entries that aren't listed, and all change sign in the inverted crystal.", "A powder's d is Kurtz and Perry's root mean square over orientations, which ignores phase matching. The largest d is a size, without its sign.", "Miller's ratio is the powder's d over the cube of the mean linear susceptibility.", "The remaining notes are on the crystal's structure and ground state.", "The gap in r²SCAN is typically 20 to 30% too narrow, by our tests."], "values": {"powder_d_pm_per_V": 0.94, "largest_d_with_pump_and_harmonic_polarised_alike_pm_per_V": 1.36, "light_polarised_for_that_d": "along a", "d_pm_per_V": {"d11": 1.36}, "refractive_indices_for_light_polarised": {"across c": 1.613, "along c": 1.51}, "miller_ratio_pm_per_V": 0.28}, "structure": {"cell": {"a": 9.282, "c": 4.549}, "sites": [["Cs", "3f", 0.279, 0, 0], ["Ca", "3g", 0.6135, 0, 0.5], ["C", "1b", 0, 0, 0.5], ["C", "2d", "1/3", "2/3", 0.5], ["O", "3g", 0.8614, 0, 0.5], ["O", "6k", 0.2068, 0.5183, 0.5], ["F", "3f", 0.6158, 0, 0]], "relaxed_in": "r²SCAN", "starting_structure": "a measured one from the Crystallography Open Database"}, "ground_state": {"method": "r²SCAN", "program": "dft", "energy_above_hull_meV_per_atom": 0, "magnetic_order": "none"}, "run_times": {"this_property": ["r²SCAN DFPT Raman tensors and χ⁽²⁾ with their ground state (21 atoms, 16 k-points, 45-point k-mesh for the density and further k-points of its own for the field's response): 35 s on 16 vCPUs (AMD EPYC)."]}}